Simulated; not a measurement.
{"property": "XPS core-level shifts at a defect", "host": "4H-SiC", "formula": "SiC", "space_group": "P6_3mc", "defect": "Cl on a site of C next to Si on a site of C", "symbol": "Cl_C–Si_C(+1)", "charge": 1, "series": ["Core-level shifts of Cl in 4H-SiC", "Core-level shifts of the host's atoms around a guest on a site of C next to Si on a site of C in 4H-SiC"], "method": "Every value is calculated by DFT, and not measured, in the plane-wave PAW program VASP 6.6.1. The cell has 160 sites, on a lattice from r²SCAN in our DFT code, with one mean-value k-point, a cutoff of 410 eV and the PAW files C, Cl_GW and Si_GW. The start is the lowest state of this charge in an earlier search of many sites, shapes and spins, in r²SCAN and HSE06. Its relaxation is in the meta-GGA r²SCAN, as a closed shell. That state's bonds, charges and core levels are used to choose at most three atoms, within 5.5 Å of the defect. On that structure, r²SCAN, the screened hybrid HSE06 and the GGA PBEsol give each one's binding energy as the difference of two total energies (ΔSCF), without and with a whole core hole. Its electron leaves the cell, the valence electrons relax, and the atoms and the other core electrons are held. The hole has no spin, and there is no spin–orbit coupling. Such an energy holds a constant of the PAW file, so only its shift is given, from a reference in the same supercell. Our own code aligns each cell with the perfect one by its far atoms' core levels, and takes out the potential of a charged defect's images, as Kumagai and Oba's point charges (Phys. Rev. B 89, 195205) in the crystal's calculated static permittivity. Bader charges are from critic2, with the smooth valence density summed in the whole density's basins, so they can differ from all-electron ones. The warm-ups start from neutral atoms' density, which in a charged cell draws a harmless warning from VASP's mixer (BRMIX).", "definitions": "A positive shift is to a higher binding energy. It's that between two peaks of one sample, with one Fermi level, in the limit of few defects. A defect that moves the Fermi level also moves all the peaks together, which isn't counted. A charged defect's own potential is counted, with no screening by free carriers or by a nearby defect of the other sign. The initial-state part is from the Kohn–Sham core level in the ground state, and the screening part is the rest, which is negative where the electrons screen the hole better than at the reference. The final state is the one that an SCF with a closed shell reached, and there are no satellites, widths or intensities. Few atoms lie beside a dilute defect, so a shift doesn't show that its peak could be seen. A small v is a vacancy.", "lab_check": "This method missed its lab check, whose mark was a mean miss of 25%. On 36 shifts of a host's atom with one or two known bonds changed, r²SCAN's mean miss was 0.63 eV, or 56% of the measured shifts' mean size (59% in HSE06 and 52% in PBEsol). Of the 34 that were measured at 0.3 eV or more, it gave 33 the right sign and 1 almost no shift, but it gave the smaller shift of Si–H in silicon the wrong sign. All are lines of O, C, Si, Ge or As, so no metal's line was checked, and none was measured at a lone defect in a bulk crystal. They are of the same bond at a surface, at an interface or in a film, where its strain, screening and charge differ. Our shift was too large in 13 of the 14 where our defect was charged (mostly O–H), and too small in 15 of the 22 where it was neutral. On 6 shifts between two forms of a guest, mostly in heavily doped or implanted samples, r²SCAN's mean miss was 2.55 eV (89%), with every sign right. Most of that miss is from two shifts in SiO₂ between forms of opposite charge, which it made about 2.5 times too large.", "known_error": "In our tests in r²SCAN, a cell about twice as large moved 35 shifts at 16 charged defects by a mean 0.02 eV (1.5% of their mean size) and at most 0.08, and 12 shifts at 6 neutral ones by a mean 0.04 eV (6%) and at most 0.15, at a deep defect in silicon. A cutoff of 600 eV with harder PAW files for the light elements moved 20 shifts by a mean 0.01 eV (0.7%). Like atoms' core levels in the perfect cells differ by up to 0.04 eV, and mostly by under 0.01, so a shift of under 0.1 eV means little. Searching 61 defects again, with three times the random moves, found a lower state at 7 of their 183 stable charges (4%).", "notes": ["In our tests on a few gas molecules, the frozen core of this PAW file for Si made Si 2p shifts about 10% larger than all-electron ΔSCF's in PySCF with bonds to F or Cl, and about 20% with bonds to O."], "lines": [{"line": "Cl 2p", "atom": "Cl1", "which": "the defect's own Cl", "neighbours_in_r²SCAN": "4 Si at 2.23 to 2.65 Å", "against": "the line of Cl_C(+3) in the same crystal", "shift_eV": {"r²SCAN": -1.21, "HSE06": -1.2, "PBEsol": -1.19}, "agreement_between_methods": "The three methods agree on the sign. They span 0.02 eV, or 2% of their mean size.", "parts_in_r²SCAN_eV": {"initial_state": -1.18, "screening": -0.03}, "alignment_and_images_included_in_r²SCAN_eV": -0.59, "reference_sites_in_r²SCAN": [{"neighbours": "4 Si at 2.28 to 2.38 Å", "Bader_charge_e": -0.92}]}, {"line": "Si 2p", "atom": "Si2", "which": "part of the defect itself, on no site of Si's own or sharing one", "neighbours_in_r²SCAN": "4 Si at 2.13 to 2.17 Å", "against": "the mean line of Si's sites in the perfect crystal", "shift_eV": {"r²SCAN": -2.49, "HSE06": -2.45, "PBEsol": -2.2}, "agreement_between_methods": "The three methods agree on the sign. They span 0.29 eV, or 12% of their mean size.", "parts_in_r²SCAN_eV": {"initial_state": -2.19, "screening": -0.3}, "alignment_and_images_included_in_r²SCAN_eV": 0.48, "reference_sites_in_r²SCAN": [{"share": 0.5, "neighbours": "4 C at 1.88 to 1.89 Å", "Bader_charge_e": 2.74, "shift_from_the_mean_eV": -0.02}, {"share": 0.5, "neighbours": "4 C at 1.89 to 1.90 Å", "Bader_charge_e": 2.73, "shift_from_the_mean_eV": 0.02}]}, {"line": "C 1s", "atom": "C15", "which": "of the C at and around the defect, the one with the largest initial-state shift, which is on or near a site of its own, 3.1 Å from the nearest part of the defect", "neighbours_in_r²SCAN": "4 Si at 1.82 to 1.91 Å", "against": "the line of C on the same kind of site in the perfect crystal", "shift_eV": {"r²SCAN": 0.75, "HSE06": 0.77, "PBEsol": 0.7}, "shift_from_the_mean_line_of_all_its_sites_eV": {"r²SCAN": 0.73, "HSE06": 0.74, "PBEsol": 0.68}, "agreement_between_methods": "The three methods agree on the sign. They span 0.07 eV, or 9% of their mean size.", "parts_in_r²SCAN_eV": {"initial_state": 0.8, "screening": -0.05}, "alignment_and_images_included_in_r²SCAN_eV": 0.46, "reference_sites_in_r²SCAN": [{"is_this_atom's": true, "share": 0.5, "neighbours": "4 Si at 1.88 to 1.90 Å", "Bader_charge_e": -2.73, "shift_from_the_mean_eV": -0.03}, {"share": 0.5, "neighbours": "4 Si at 1.89 Å", "Bader_charge_e": -2.73, "shift_from_the_mean_eV": 0.03}]}], "structure_in_r²SCAN": {"shape": "One Cl lies on a 4-fold site of C, with 4 Si at 2.23 to 2.65 Å. One Si lies on a 4-fold site of C, with 4 Si at 2.13 to 2.17 Å. Those two atoms are 3.17 Å apart. Of the host's other atoms, these have drawn together: Si–Si from 3.08 to 2.51 Å, Si–Si from 3.08 to 2.46 Å and Si–Si from 3.08 to 2.52 Å. The site of C that holds Cl is of kind 1 of 2, which has 4 Si at 1.88 to 1.90 Å in the perfect crystal. The site of C that holds Si is of kind 2 of 2, which has 4 Si at 1.89 Å in the perfect crystal.", "largest_force_eV_per_Å": 0.03, "triplet_above_the_closed_shell_at_this_structure_and_k_point_eV": 0.62, "nearest_and_most_shifted_atoms": {"columns": "atom, x, y and z (Å from the defect's middle), and initial-state shift (eV; C 1s, Cl 2p and Si 2p) from its own site in the perfect crystal, or for one of the defect's own atoms from its reference", "rows": ["Cl1 0.807 0.464 1.284 -1.18", "Si2 -0.807 -0.463 -1.284 -2.19", "Si3 1.014 0.587 -0.964 +0.74", "Si4 -2.525 0.597 -0.558 -0.20", "Si5 -0.745 -2.482 -0.556 -0.20", "Si6 -0.748 -0.426 -3.451 -0.05", "Si7 0.797 2.579 1.990 +1.31", "Si8 2.638 -0.598 1.996 +1.29", "Si9 -1.374 -0.789 2.124 -0.26", "C10 0.794 2.260 3.780 +0.69", "C11 2.354 -0.438 3.784 +0.69", "C12 -0.721 -0.414 3.814 +0.33", "C13 2.336 -2.225 1.242 +0.79", "C14 -2.331 -3.164 -1.282 +0.28", "C15 -0.763 3.138 1.242 +0.80", "C16 -3.909 -0.435 -1.282 +0.28", "C17 2.352 3.154 1.231 +0.77", "C18 3.913 0.462 1.238 +0.78"]}, "references": {"Cl_C(+3)": "One Cl lies on a 4-fold site of C, with 4 Si at 2.28 to 2.38 Å. The site of C that holds Cl is of kind 2 of 2, which has 4 Si at 1.89 Å in the perfect crystal."}, "primitive_cell_Å": ["3.0779 0.0000 0.0000", "-1.5390 2.6655 0.0000", "0.0000 0.0000 10.0772"], "supercell_matrix": [[0, 4, 0], [2, -1, -1], [-5, -2, 0]], "nearest_image_Å": 12.3}, "run_times": ["r²SCAN relaxation in VASP, with core levels and a triplet's single point, 2 runs (160 atoms): 290 to 345 s each on 16 vCPUs (AMD EPYC).", "r²SCAN relaxation of the perfect cell in VASP, with core levels and Bader charges (160 atoms): 369 s on 16 vCPUs (AMD EPYC).", "r²SCAN single point in VASP, and its Bader charges in critic2, 3 runs (160 atoms): 228 to 294 s each on 16 vCPUs (AMD EPYC, Intel Xeon).", "r²SCAN single points without a core hole and with each, in VASP, from a semilocal warm-up, 4 runs (160 atoms): 379 to 752 s each on 16 vCPUs (AMD EPYC, Intel Xeon).", "HSE06 single point without a core hole, in VASP, from a semilocal warm-up, 3 runs (160 atoms): 534 to 722 s each on 16 vCPUs (AMD EPYC).", "HSE06 single point with a core hole, in VASP, from a semilocal warm-up, 8 runs (160 atoms): 397 to 755 s each on 16 vCPUs (AMD EPYC, Intel Xeon).", "PBEsol single points without a core hole and with each, in VASP, from a semilocal warm-up, 4 runs (160 atoms): 153 to 290 s each on 16 vCPUs (AMD EPYC).", "PBEsol single point without a core hole, in VASP, from a semilocal warm-up (160 atoms): 72 s on 16 vCPUs (AMD EPYC)."]}